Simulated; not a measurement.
{"formula": "Rb2Tl2PbCl6", "space_group": "C2/m", "property": "orbital make-up of the electronic states", "method": {"name": "r²SCAN+rVV10, with Löwdin's projections of the states", "program": "our DFT code", "known_error": "In our tests on 61 crystals, our DFT code and VASP agreed within 0.05 eV on a centre and 1 point on a share nine times in ten, but another choice of orbitals often changes a share by 10 to 60% of itself, and typically moves a centre by 0.1 eV, or by 0.3 for an early metal's d and 0.7 for a metal's p."}, "notes": ["Our DFT code projects the states on free atoms' orbitals, made orthogonal by Löwdin's method, and our own script averages over energy, so counts and shares are approximate.", "A shell's centre is the mean energy of the middle 80% of its filled states, over all its element's atoms, and its marks are the means around their 10% and 90% points. Its count includes its share of the bonds, so a formally empty shell has one too.", "Energies are from the valence-band top, and states are counted down to −17 eV. A shell may have gaps between its marks, so its centre is a mean and needn't be a level. Weight in a distant band can pull a mark far out, and the centre too.", "The shares of the highest filled and the lowest empty state are means over any states that are degenerate with them. Those within 0.3 eV can differ, since a flatter band nearby can outweigh that state.", "The rest of the states lies in shells that aren't named, such as most elements' outer s, or in no orbital, as between the atoms. Most metals' empty p shells aren't projected on, so their neighbours' counts and shares take in part of that weight.", "These states are calculated without spin–orbit coupling, which would split Pb 6p, Rb 4p and Tl 6p.", "The remaining notes are on the crystal's structure and ground state.", "Without spin–orbit coupling, the gap in r²SCAN+rVV10 of a halide of Tl or Pb is typically about 10% too narrow.", "With spin–orbit coupling a gap in r²SCAN+rVV10 is usually too narrow, so it needn't be nearer the real one than the gap without."], "structure": {"cell": {"a": 8.197, "b": 13.264, "c": 7.435, "beta": 110}, "sites": [["Rb", "4g", 0, 0.3446, 0], ["Tl", "4h", 0, 0.1809, 0.5], ["Pb", "2a", 0, 0, 0], ["Cl", "4i", 0.2035, 0, 0.7485], ["Cl", "8j", 0.2243, 0.1563, 0.2286]], "relaxed_in": "r²SCAN+rVV10", "starting_structure": "a calculated one from the Alexandria database"}, "values": {"filled_shells": {"Rb 4p": {"electrons_per_atom": 6.0, "centre_eV": -9.4, "lower_mark_eV": -9.5, "upper_mark_eV": -9.3}, "Tl 6s": {"electrons_per_atom": 1.9, "centre_eV": -3.28, "lower_mark_eV": -4.4, "upper_mark_eV": -0.4}, "Tl 6p": {"electrons_per_atom": 0.7, "centre_eV": null, "lower_mark_eV": null, "upper_mark_eV": -1.6}, "Pb 6s": {"electrons_per_atom": 2.0, "centre_eV": -6.03, "lower_mark_eV": -7.4, "upper_mark_eV": -0.4}, "Pb 6p": {"electrons_per_atom": 1.3, "centre_eV": null, "lower_mark_eV": null, "upper_mark_eV": -2.1}, "Cl 3p": {"electrons_per_atom": 5.6, "centre_eV": -1.79, "lower_mark_eV": -3.1, "upper_mark_eV": -0.9}}, "shares_within_0.3_eV_of_the_valence_band_top_percent": {"Cl 3p": 69, "Tl 6s": 16, "Pb 6s": 12, "Tl 6p": 1, "the rest": 1}, "shares_within_0.3_eV_of_the_conduction_band_bottom_percent": {"Tl 6p": 52, "Pb 6p": 29, "Cl 3p": 4, "the rest": 15}, "shares_of_the_highest_filled_state_percent": {"Cl 3p": 68, "Tl 6s": 19, "Pb 6s": 12, "the rest": 1}, "shares_of_the_lowest_empty_state_percent": {"Tl 6p": 54, "Pb 6p": 31, "Cl 3p": 1, "the rest": 14}}, "ground_state": {"method": "r²SCAN+rVV10", "program": "our DFT code", "energy_above_hull_meV_per_atom": 58, "magnetic_order": "none"}, "notes_on_the_results": {"notes": ["Part of Tl 6p lies far down, among the s bands, which pull its lower mark down to −14.1 eV, and can pull its centre too, which comes out at −4.49 eV, so neither is given as a value.", "Part of Pb 6p lies far down, among the s bands, which pull its lower mark down to −14.1 eV, and can pull its centre too, which comes out at −4.22 eV, so neither is given as a value.", "The highest energy at which Rb 4p holds most of the states is −9.30 eV, and the next band begins 2.40 eV above that."]}, "run_times": {"this_property": ["Our DFT code, r²SCAN+rVV10 single point with density of states (11 atoms, 4×4×4 k-mesh, 648-point k-mesh for the density of states): 31 s on 16 vCPUs (Intel Xeon)."]}}